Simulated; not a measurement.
{"formula": "LaMgAuTe3", "space_group": "P2_1/m", "property": "band gap", "method": {"name": "HSE06, without phonons or spin–orbit coupling, but for the values that name the coupling", "program": "dft", "known_error": "In our tests on 27 semiconductors to which it gave under 1 eV, HSE06 missed the measured gap by 0.2 eV on average."}, "notes": ["HSE06's band edges were sought on its k-mesh, at points where the ground state's bands lie at or near their edges, and where its own levels pointed to a narrower gap. So a place that symmetry doesn't fix is usually taken from those bands, and is only rough.", "The change that spin–orbit coupling makes to the gap is from HSE06 made self-consistent with it.", "In our tests on 16 gaps under 4 eV, HSE06 with the coupling was 0.2 eV narrower than measured on average, and it can be 1 eV narrower in an ionic crystal.", "Coordinates of k are in the reciprocal axes of the conventional cell.", "The remaining notes are on the crystal's structure and ground state.", "The ground state's two gaps alone don't show whether spin–orbit coupling has inverted the bands."], "caution": "Some of these results are doubtful; see the notes after them.", "values": {"band_gap_eV": 0.48, "gap_type": "indirect", "valence_top_at": "Γ", "conduction_bottom_at": "near k = (0, 0, 0.33)", "least_direct_gap_eV": 0.55, "least_direct_gap_at": "near k = (0.01, 0, 0.2)", "band_gap_with_spin_orbit_eV": 0.36, "least_direct_gap_with_spin_orbit_eV": 0.45}, "structure": {"cell": {"a": 8.29, "b": 4.287, "c": 9.812, "beta": 100.94}, "sites": [["La", "2e", 0.1874, 0.25, 0.267], ["Mg", "2e", 0.6606, 0.25, 0.1538], ["Au", "2e", 0.0791, 0.25, 0.5793], ["Te", "2e", 0.0931, 0.25, 0.8637], ["Te", "2e", 0.5826, 0.25, 0.8524], ["Te", "2e", 0.714, 0.25, 0.4707]], "relaxed_in": "r²SCAN+rVV10", "starting_structure": "a calculated one from the Alexandria database"}, "ground_state": {"method": "r²SCAN+rVV10", "program": "dft", "energy_above_hull_meV_per_atom": 67, "band_gap_eV": 0.2, "band_gap_with_spin_orbit_eV": 0.11, "magnetic_order": "none"}, "notes_on_the_results": {"notes": ["At their nearest, the two edges' k-points lie 0.22 Å⁻¹ apart.", "In so narrow a gap the coupling may have inverted the bands, which this calculation doesn't check."]}, "run_times": {"this_property": ["HSE06 single point with band energies, 9 runs (12 atoms): from 15 s (12 k-points, bands at 5 k-points) to 43 s (30 k-points, bands at 14 k-points) on 16 vCPUs (AMD EPYC), summing to 4.5 min.", "HSE06+SOC single point with band energies, 4 runs (12 atoms, 30 k-points): from 2.4 min (bands at 3 k-points) to 3.5 min (bands at 8 k-points) on 32 vCPUs (AMD EPYC), summing to 12 min.", "Together these used 7.5 vCPU-hours."]}}